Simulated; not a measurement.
{"series": "K through sheets with a six-atom hole (one ring) whose 6 rim atoms each carry one H", "what_changes": "the sheet", "about": "These values are gathered from the members' own records, and the series may have further members that aren't given here. A pair of members is compared in the methods that have both. The methods disagree on it if two put it in opposite orders, each by more than any stated margin, and it's otherwise too close to tell if one is within that margin. Signs are counted likewise. A percentage is null where the mean size is within the margin. Agreement between methods doesn't show that they're right.", "quantities": [{"quantity": "the barrier for one neutral atom to pass through, from where it lands on the upper face (0 where it falls into the opening; a low one can hide a deep trap, as it leaves out the energy to get away), in eV", "methods_and_checks": ["Plane-wave PAW DFT in our DFT code, on a neutral, free-standing sheet. r²SCAN+rVV10 (in TaS₂ and NbS₂, rev-vdW-DF2) relaxed the minima and paths, which the learned potential PET-MAD-S 1.6 proposed, and the other functionals are single points at its structures. The barriers are unchecked, as we found no measured one for a metal's passage through a known opening. Against related measurements, mostly on supported sheets or bulk crystals, r²SCAN+rVV10 missed two of our marks. Taking a top under the free atom's energy plus 0.3 eV as passable, it gave 4 of 5 reported outcomes (3 of them inferred with DFT's help), but not the only one that was blocked, Au at bilayer silica. For K on graphene it gave a binding 46% (0.46 eV) stronger, and a height just over 7% lower, than those on graphite, against marks of 25% and 7%. It met our marks on 6 bond lengths in graphene's holes (1.2% off on average; 4 are EXAFS fits of N-doped carbon powders) and on adatoms' sites and magnetism (5 of 6 right, but not Co's site). The search can miss a lower path or minimum. A second one, with other random starts and twice the effort, moved 5 of 58 random cases' barriers by over 0.1 eV: one down by 0.4 eV (53%), and four up by 8 to 14%. Another learned potential led DFT to a barrier over 0.1 eV lower in 2 of 27 (by 4 to 5%), and to such a deeper minimum in 1 of 28 (by 7% of its binding). Cells about twice as large moved 10 barriers by 0.05 eV on average (1.5% of their mean, but 45% of the smallest), and their binding energies by up to 7%, though the cases that depend most on the k-mesh weren't among them. In 4 cases VASP, on the same structures, differed by up to 0.02 eV in the barrier (at most 8%) and up to 0.13 eV in the binding energy (29% of that one)."], "members": [{"member": "graphene", "r²SCAN+rVV10": 1.89, "HSE06+rVV10": 2.03, "rev-vdW-DF2": 1.75, "RPBE": 1.74}, {"member": "monolayer h-BN", "r²SCAN+rVV10": 1.63, "HSE06+rVV10": 1.84, "rev-vdW-DF2": 1.7, "RPBE": 1.65}], "agreement": {"margin": 0.1, "all methods": {"on_each_member's_sign": {"agree": 2, "disagree": 0}, "on_each_pair's_order": {"agree": 0, "disagree": 0, "too_close_to_tell": 1}}, "HSE06+rVV10 against r²SCAN+rVV10": {"on_each_member's_sign": {"agree": 2, "disagree": 0}, "on_each_pair's_order": {"agree": 1, "disagree": 0}, "mean_difference": 0.175, "mean_absolute_difference_as_percent_of_the_mean_size": 9.9, "mean_absolute_difference_in_changes_between_members_as_percent_of_their_mean_size": 26.9}, "rev-vdW-DF2 against r²SCAN+rVV10": {"on_each_member's_sign": {"agree": 2, "disagree": 0}, "on_each_pair's_order": {"agree": 0, "disagree": 0, "too_close_to_tell": 1}, "mean_difference": -0.035, "mean_absolute_difference_as_percent_of_the_mean_size": 6.0, "mean_absolute_difference_in_changes_between_members_as_percent_of_their_mean_size": 80.8}, "RPBE against r²SCAN+rVV10": {"on_each_member's_sign": {"agree": 2, "disagree": 0}, "on_each_pair's_order": {"agree": 0, "disagree": 0, "too_close_to_tell": 1}, "mean_difference": -0.065, "mean_absolute_difference_as_percent_of_the_mean_size": 4.8, "mean_absolute_difference_in_changes_between_members_as_percent_of_their_mean_size": 65.4}}}, {"quantity": "the atom's binding energy in the deepest minimum that was found at the opening with the sheet's atoms in their places, from the free atom (positive where it binds), in eV", "methods_and_checks": ["Plane-wave PAW DFT in our DFT code, on a neutral, free-standing sheet. r²SCAN+rVV10 (in TaS₂ and NbS₂, rev-vdW-DF2) relaxed the minima and paths, which the learned potential PET-MAD-S 1.6 proposed, and the other functionals are single points at its structures. The barriers are unchecked, as we found no measured one for a metal's passage through a known opening. Against related measurements, mostly on supported sheets or bulk crystals, r²SCAN+rVV10 missed two of our marks. Taking a top under the free atom's energy plus 0.3 eV as passable, it gave 4 of 5 reported outcomes (3 of them inferred with DFT's help), but not the only one that was blocked, Au at bilayer silica. For K on graphene it gave a binding 46% (0.46 eV) stronger, and a height just over 7% lower, than those on graphite, against marks of 25% and 7%. It met our marks on 6 bond lengths in graphene's holes (1.2% off on average; 4 are EXAFS fits of N-doped carbon powders) and on adatoms' sites and magnetism (5 of 6 right, but not Co's site). The search can miss a lower path or minimum. A second one, with other random starts and twice the effort, moved 5 of 58 random cases' barriers by over 0.1 eV: one down by 0.4 eV (53%), and four up by 8 to 14%. Another learned potential led DFT to a barrier over 0.1 eV lower in 2 of 27 (by 4 to 5%), and to such a deeper minimum in 1 of 28 (by 7% of its binding). Cells about twice as large moved 10 barriers by 0.05 eV on average (1.5% of their mean, but 45% of the smallest), and their binding energies by up to 7%, though the cases that depend most on the k-mesh weren't among them. In 4 cases VASP, on the same structures, differed by up to 0.02 eV in the barrier (at most 8%) and up to 0.13 eV in the binding energy (29% of that one)."], "members": [{"member": "graphene", "r²SCAN+rVV10": 1.39, "HSE06+rVV10": 1.23, "rev-vdW-DF2": 1.19, "RPBE": 0.85}, {"member": "monolayer h-BN", "r²SCAN+rVV10": 0.23, "HSE06+rVV10": 0.2, "rev-vdW-DF2": 0.24, "RPBE": -0.05}], "agreement": {"margin": 0.1, "all methods": {"on_each_member's_sign": {"agree": 1, "disagree": 0, "too_close_to_tell": 1}, "on_each_pair's_order": {"agree": 1, "disagree": 0}}, "HSE06+rVV10 against r²SCAN+rVV10": {"on_each_member's_sign": {"agree": 2, "disagree": 0}, "on_each_pair's_order": {"agree": 1, "disagree": 0}, "mean_difference": -0.095, "mean_absolute_difference_as_percent_of_the_mean_size": 11.7, "mean_absolute_difference_in_changes_between_members_as_percent_of_their_mean_size": 11.2}, "rev-vdW-DF2 against r²SCAN+rVV10": {"on_each_member's_sign": {"agree": 2, "disagree": 0}, "on_each_pair's_order": {"agree": 1, "disagree": 0}, "mean_difference": -0.095, "mean_absolute_difference_as_percent_of_the_mean_size": 13.0, "mean_absolute_difference_in_changes_between_members_as_percent_of_their_mean_size": 18.1}, "RPBE against r²SCAN+rVV10": {"on_each_member's_sign": {"agree": 1, "disagree": 0, "too_close_to_tell": 1}, "on_each_pair's_order": {"agree": 1, "disagree": 0}, "mean_difference": -0.41, "mean_absolute_difference_as_percent_of_the_mean_size": 50.6, "mean_absolute_difference_in_changes_between_members_as_percent_of_their_mean_size": 22.4}}}]}